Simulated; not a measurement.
{"formula": "BaRhPdSn2", "space_group": "I-4m2", "property": "plasma frequency and Fermi velocity", "method": {"name": "r²SCAN", "program": "The DFT code and BoltzTraP2 26.3.1", "known_error": "In our tests on 28 metals, its plasma frequencies missed the measured ones by 13% in the median and were mostly too high, most of all in the magnets Fe and FeSn, at 1.7 and 2.6 times the measured."}, "notes": ["BoltzTraP2 interpolated the bands from 387 irreducible k-points. The sums over the Fermi surface are at 300 K, without spin–orbit coupling. The plasma frequency is Drude's, unscreened. All electrons are taken to have one mean free path λ, which isn't calculated. Correlations that make electrons heavier are left out."], "structure": {"cell": {"a": 4.687, "c": 11.39}, "sites": [["Ba", "2a", 0, 0, 0], ["Rh", "2c", 0, 0.5, 0.25], ["Pd", "2d", 0, 0.5, 0.75], ["Sn", "4e", 0, 0, 0.3564]], "relaxed_in": "r²SCAN", "starting_structure": "a calculated one from the Alexandria database"}, "values": {"plasma_frequency_eV": 4.49, "rms_fermi_velocity_1e5_m_per_s": 5.56, "resistivity_times_mean_free_path_1e-16_ohm_m2": 14.3, "lowest_plasma_frequency_eV": 3.84, "highest_plasma_frequency_eV": 4.78, "resistivity_times_mean_free_path_along_best_axis_1e-16_ohm_m2": 11.7, "resistivity_times_mean_free_path_along_worst_axis_1e-16_ohm_m2": 25.4}, "ground_state": {"method": "r²SCAN", "program": "dft", "energy_above_hull_meV_per_atom": 42, "magnetic_order": "none"}, "notes_on_the_results": {"notes": ["The plasma frequency is 4.78 eV in the ab plane and 3.84 along c, with a root mean square of 4.49. On their own k-mesh, these sums have 0.62 states per eV and atom at the Fermi level.", "The resistivity times λ is 11.7 × 10⁻¹⁶ Ω m² in the ab plane and 25.4 along c, with a harmonic mean of 14.3."]}, "run_times": {"this_property": ["r²SCAN single point with band energies, 4 runs (5 atoms, 400 k-points): from 23 s (bands at 65 k-points) to 71 s (bands at 320 k-points) on 4 vCPUs (Intel Xeon), summing to 3.0 min.", "r²SCAN single point with band energies (5 atoms, 400 k-points, bands at 387 k-points): 6 s on 16 vCPUs (AMD EPYC).", "BoltzTraP2, band interpolation and Boltzmann transport, 3 runs (5 atoms, 4 bands): from 5 s (153 irreducible k-points) to 6 s (387 irreducible k-points) on 4 vCPUs (AMD EPYC), summing to 17 s.", "Together these used 15 vCPU-minutes."]}}